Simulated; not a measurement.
{"formula": "Pt5Al2Si", "space_group": "Pbam", "property": "plasma frequency and Fermi velocity", "method": {"name": "r²SCAN", "program": "The DFT code and BoltzTraP2 26.3.1", "known_error": "In our tests on 28 metals, its plasma frequencies missed the measured ones by 13% in the median and were mostly too high, most of all in the magnets Fe and FeSn, at 1.7 and 2.6 times the measured."}, "notes": ["BoltzTraP2 interpolated the bands from 396 irreducible k-points. The sums over the Fermi surface are at 300 K, without spin–orbit coupling. The plasma frequency is Drude's, unscreened. All electrons are taken to have one mean free path λ, which isn't calculated. Correlations that make electrons heavier are left out."], "structure": {"cell": {"a": 5.465, "b": 10.671, "c": 3.981}, "sites": [["Pt", "2a", 0, 0, 0], ["Pt", "4g", 0.0791, 0.2783, 0], ["Pt", "4h", 0.1936, 0.5964, 0.5], ["Al", "4h", 0.1519, 0.8504, 0.5], ["Si", "2c", 0, 0.5, 0]], "relaxed_in": "r²SCAN", "starting_structure": "a calculated one from the Alexandria database"}, "values": {"plasma_frequency_eV": 4.26, "rms_fermi_velocity_1e5_m_per_s": 5.16, "resistivity_times_mean_free_path_1e-16_ohm_m2": 15.1, "lowest_plasma_frequency_eV": 3.72, "highest_plasma_frequency_eV": 4.73, "resistivity_times_mean_free_path_along_best_axis_1e-16_ohm_m2": 13.8, "resistivity_times_mean_free_path_along_worst_axis_1e-16_ohm_m2": 18.5}, "ground_state": {"method": "r²SCAN", "program": "dft", "energy_above_hull_meV_per_atom": 100, "magnetic_order": "none"}, "notes_on_the_results": {"notes": ["The plasma frequency is 4.73 eV along b, 4.28 along c and 3.72 along a, with a root mean square of 4.26. On their own k-mesh, these sums have 0.38 states per eV and atom at the Fermi level.", "The resistivity times λ is 13.8 × 10⁻¹⁶ Ω m² along c, 13.9 along b and 18.5 along a, with a harmonic mean of 15.1."]}, "run_times": {"this_property": ["r²SCAN single point with band energies, 5 runs (16 atoms, 192 k-points): from 14 s (bands at 320 k-points) to 26 s (bands at 396 k-points) on 16 vCPUs, summing to 94 s.", "BoltzTraP2, band interpolation and Boltzmann transport, 3 runs (16 atoms, 6 bands): from 6 s (64 irreducible k-points) to 6 s (396 irreducible k-points) on 4 vCPUs (Intel Xeon), summing to 18 s.", "Together these used 26 vCPU-minutes."]}}